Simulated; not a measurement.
{"formula": "La2AuAs2O", "space_group": "C2/m", "property": "Seebeck coefficient against doping and temperature", "of": {"carriers": "holes"}, "method": {"name": "Boltzmann equation at a constant relaxation time, on HSE06's bands with spin–orbit coupling, as our own script fitted them to its levels and r²SCAN's", "program": "The DFT code and BoltzTraP2 26.3.1", "known_error": "In our tests on five undoped semimetals at 300 K, it had the wrong sign in two, and missed the measured coefficients by 8 to 79 μV/K, while it gave another, Fe₂VAl, a false gap of about 1 eV. In later tests with the DFT code on ScAs and WSi₂, whose bands overlap by over 1 eV, it had the right signs, and missed their small coefficients by up to 7 μV/K. In our tests on 16 doped crystals with gaps under 1 eV in r²SCAN, it missed 66 measured coefficients by 20 μV/K in the median, and nine in ten by under 70."}, "notes": ["BoltzTraP2 interpolated the bands from 699 k-points that symmetry leaves distinct, and misses further points near the edges by about 1 meV.", "Each mass is that of one parabolic band with as many holes and the same conductivity or Seebeck coefficient. Those are of the holes alone, and count the undoped crystal's own among them.", "The values without an axis are for grains of all orientations side by side. In so low a symmetry the axes are the conductivity's principal ones, which are found anew at each doping and temperature.", "While one sign of carrier conducts, the coefficient depends on how the relaxation time changes with energy, and not on its length. The second set of values has scattering in proportion to the density of states, which in doped crystals missed measurements by more, nearly always falling short, and sometimes had the wrong sign.", "The highest power factor is sought among the dopings of 10¹⁷ to 10²¹ per cm³ that give the coefficient the carriers' own sign, and leave the Fermi level within 0.5 eV of the gap.", "Doping only moves the Fermi level in the static crystal's bands, which is crude at 10²¹ per cm³. Phonon drag and polarons are left out, and whether the crystal can be so doped or so heated isn't calculated."], "caution": "Some of these results are doubtful; see the notes after them.", "structure": {"cell": {"a": 15.634, "b": 4.393, "c": 10.361, "beta": 130.79}, "sites": [["La", "4i", 0.1356, 0, 0.318], ["La", "4i", 0.1772, 0, 0.7362], ["Au", "4i", 0.4135, 0, 0.1278], ["As", "4i", 0.1463, 0, 0.0279], ["As", "4i", 0.4456, 0, 0.5459], ["O", "4i", 0.2769, 0, 0.628]], "relaxed_in": "r²SCAN", "starting_structure": "a calculated one, made by putting other elements into a structure from the Materials Project or the Crystallography Open Database and relaxing it with the learned potential PET-OMat"}, "values": {"net_doping_per_cm3": [1e+18, 1e+19, 1e+20, 1e+21], "seebeck_coefficient_microvolt_per_K": {"300 K": [415, 230, 76, null], "600 K": [15, 243, 133, null], "900 K": [-3, 75, 162, null]}, "seebeck_coefficient_with_scattering_by_density_of_states_microvolt_per_K": {"300 K": [372, 190, 46, null], "600 K": [129, 229, 96, null], "900 K": [117, 153, 128, null]}, "seebeck_coefficient_by_axis_microvolt_per_K": {"best conducting": {"300 K": [424, 234, 80, null], "600 K": [-122, 291, 139, null], "900 K": [-102, 200, 174, null]}, "second": {"300 K": [403, 225, 70, null], "600 K": [223, 196, 124, null], "900 K": [154, -18, 147, null]}, "third": {"300 K": [395, 231, 67, null], "600 K": [-194, 91, 109, null], "900 K": [-230, -180, 101, null]}}, "conductivity_over_relaxation_time_1e18_per_ohm_m_s": {"300 K": [0.076, 0.75, 7.4, null], "600 K": [0.46, 0.85, 7.1, null], "900 K": [1.9, 2.0, 6.9, null]}, "conductivity_over_relaxation_time_by_axis_1e18_per_ohm_m_s": {"best conducting": {"300 K": [0.13, 1.3, 13, null], "600 K": [0.67, 1.4, 13, null], "900 K": [2.6, 3.0, 13, null]}, "second": {"300 K": [0.088, 0.86, 7.9, null], "600 K": [0.57, 0.97, 7.3, null], "900 K": [2.5, 2.6, 7.0, null]}, "third": {"300 K": [0.011, 0.11, 1.0, null], "600 K": [0.13, 0.14, 0.92, null], "900 K": [0.58, 0.52, 0.86, null]}}, "undoped_seebeck_coefficient_microvolt_per_K": {"300 K": -122, "600 K": -45, "900 K": -13}, "undoped_seebeck_coefficient_with_scattering_by_density_of_states_microvolt_per_K": {"300 K": -9, "600 K": 88, "900 K": 112}, "undoped_seebeck_coefficient_by_axis_microvolt_per_K": {"best conducting": {"300 K": -339, "600 K": -177, "900 K": -111}, "second": {"300 K": 314, "600 K": 182, "900 K": 147}, "third": {"300 K": -231, "600 K": -229, "900 K": -235}}, "undoped_conductivity_over_relaxation_time_1e18_per_ohm_m_s": {"300 K": 0.012, "600 K": 0.45, "900 K": 1.9}, "undoped_conductivity_over_relaxation_time_by_axis_1e18_per_ohm_m_s": {"best conducting": {"300 K": 0.021, "600 K": 0.71, "900 K": 2.7}, "second": {"300 K": 0.011, "600 K": 0.52, "900 K": 2.5}, "third": {"300 K": 0.0031, "600 K": 0.13, "900 K": 0.59}}, "undoped_carriers_of_each_sign_per_cm3": {"300 K": 6.6e+16, "600 K": 3e+18, "900 K": 1.4e+19}, "fermi_level_below_the_valence_band_top_eV": {"300 K": [-0.06, 0.01, 0.13, null], "600 K": [-0.11, -0.05, 0.11, null], "900 K": [-0.1, -0.07, 0.09, null]}, "conductivity_mass_in_electron_masses": {"300 K": [0.38, 0.38, 0.38, null], "600 K": [0.38, 0.38, 0.4, null], "900 K": [0.4, 0.4, 0.42, null]}, "seebeck_mass_in_electron_masses": {"300 K": [0.58, 0.58, 0.57, null], "600 K": [0.57, 0.57, 0.56, null], "900 K": [0.55, 0.55, 0.54, null]}, "highest_power_factor_over_relaxation_time_1e10_W_per_m_K2_s": {"300 K": 4.9, "600 K": 13, "900 K": 19}, "doping_at_that_power_factor_per_cm3": {"300 K": 3e+19, "600 K": 9e+19, "900 K": 1e+20}, "seebeck_coefficient_at_that_power_factor_microvolt_per_K": {"300 K": 138, "600 K": 140, "900 K": 139}, "gap_of_these_bands_eV": 0.27}, "ground_state": {"method": "r²SCAN", "program": "dft", "energy_above_hull_meV_per_atom": 0, "magnetic_order": "none"}, "notes_on_the_results": {"notes": ["The bands are r²SCAN's, corrected by a fit to HSE06's own levels at 41 k-points. Near the edges the fit misses a point that is left out of it by about 4 meV, on average.", "The bands have a gap of 0.27 eV, against a gap of 0.12 eV in r²SCAN with spin–orbit coupling. HSE06 was made self-consistent on a thin k-mesh, which can widen a narrow gap by about 0.05 eV. HSE06 places f bands only roughly, so these results would be unreliable if the narrow f bands of La lay near a band edge, which this calculation doesn't tell.", "Within 0.3 eV of their top, the valence bands have maxima at Γ (one valley).", "The undoped crystal's own electrons and holes change the coefficient by 10 μV/K or more up to 10¹⁹ per cm³ at 600 K and up to 10²⁰ at 900 K, and the second set's often at heavier doping and lower temperature too. Those values, of which some even have their sign reversed, hang on the gap, and on giving electrons and holes the same relaxation time.", "The undoped values hang on the gap, and the coefficient above all on the assumption that electrons and holes have the same relaxation time. At 600 and 900 K the two sets disagree even in its sign, so the bands alone don't settle it. At 300 K they hold only for a perfect crystal, since a real one's defects can outnumber so few carriers.", "A null Seebeck coefficient at one doping is where the Fermi level would lie over 0.5 eV beyond the gap, which wasn't calculated.", "The remaining notes are on the crystal's structure and ground state.", "In r²SCAN, a gap as narrow as this crystal's is often half the real one, or less."]}, "run_times": {"this_property": ["r²SCAN+SOC single point with band energies, 12 runs (12 atoms, 81 k-points): from 26 s (bands at 12 k-points) to 2.1 min (bands at 50 k-points) on 16 vCPUs, summing to 10 min.", "Gaussian-process model of a hybrid's correction to the bands, 3 runs: 2 s each on 4 vCPUs (Intel Xeon), summing to 6 s.", "HSE06+SOC single point with band energies, 4 runs (12 atoms, 24 k-points, light settings): from 80 s to 1.9 min (both of those: bands at 9 k-points) on 32 vCPUs, summing to 6.0 min.", "BoltzTraP2, band interpolation and Boltzmann transport (12 atoms, 7 bands, 699 irreducible k-points): 21 s on 4 vCPUs (Intel Xeon).", "BoltzTraP2, band interpolation and search for valleys (12 atoms, 7 bands, 699 irreducible k-points): 18 s on 4 vCPUs (Intel Xeon).", "Together these used 6.0 vCPU-hours."]}}